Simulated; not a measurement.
{"formula": "Ba2Nb5O9", "space_group": "P4/mmm", "property": "phonon-limited electrical resistivity", "method": {"name": "Harmonic phonons and their coupling to the electrons by linear response in r²SCAN, without spin–orbit coupling, and then the Boltzmann equation, whose result our own script scales to the converged plasma energy", "program": "dft", "known_error": "In our tests it gave 0.35 to 1.6 times the measured resistivities of 37 compounds, and typically 0.85 times."}, "notes": ["The mesh of phonons stands for a supercell 12 Å wide. The electrons' smearing of 0.4 eV, with which the phonons were calculated, can hide a weak charge-density wave. For the sums over the Fermi surface, the phonons and their coupling were interpolated onto a much denser mesh.", "The resistivity that is given without an axis is the inverse of the conductivity's mean over directions, the mean free path is a mean too, and the plasma energy a root mean square.", "In our tests on 20 superconductors, λ in r²SCAN was typically 1.5 times the value inferred from experiment."], "caution": "Some of these results are doubtful; see the notes after them.", "values": {"resistivity_300K_microohm_cm": 24, "resistivity_by_axis_300K_microohm_cm": {"a": 17, "c": 110}, "resistivity_rise_300K_percent_per_K": 0.45, "resistivity_77K_microohm_cm": 1.7, "resistivity_of_8nm_wire_along_best_of_three_axes_300K_microohm_cm": 39, "current_weighted_mean_free_path_300K_nm": 14, "drude_lifetime_300K_fs": 22, "electronic_thermal_conductivity_by_wiedemann_franz_300K_W_per_m_K": 31, "plasma_energy_eV": 3.1, "plasma_energy_by_axis_eV": {"a": 3.7, "c": 1.2}, "root_mean_square_fermi_speed_1e6_m_per_s": 0.58, "states_of_both_spins_at_fermi_level_per_eV_per_atom": 0.15, "electron_phonon_coupling_lambda": 0.21, "transport_electron_phonon_coupling": 0.26, "phonon_energy_below_which_half_of_the_transport_coupling_lies_meV": 32, "phonon_energy_below_which_half_of_the_resistivity_at_77K_lies_meV": 23}, "structure": {"cell": {"a": 4.179, "c": 12.246}, "sites": [["Ba", "2g", 0, 0, 0.1681], ["Nb", "1c", 0.5, 0.5, 0], ["Nb", "2e", 0, 0.5, 0.5], ["Nb", "2h", 0.5, 0.5, 0.337], ["O", "1b", 0, 0, 0.5], ["O", "2f", 0, 0.5, 0], ["O", "2h", 0.5, 0.5, 0.1606], ["O", "4i", 0, 0.5, 0.3273]], "relaxed_in": "r²SCAN", "starting_structure": "a measured one from the Crystallography Open Database"}, "ground_state": {"method": "r²SCAN", "program": "dft", "energy_above_hull_meV_per_atom": 0, "magnetic_order": "none"}, "notes_on_the_results": {"notes": ["In μΩ cm, the resistivity is 1207 times the transport coupling, λ_tr, over the square of the plasma energy in eV, times 0.82 for how fully 300 K excites the phonons, and times 0.88 for the rest: the current favours the states that scatter least, and the bands change within kT of the Fermi level. The rise with temperature and the value at 77 K are by Ziman's formula, which at 77 K lay 10 to 80% above the full Boltzmann equation in our tests.", "The wire is a square one along a, the best of three directions at right angles, whose walls scatter every electron diffusely. Wires in other directions may differ: in our two tests on cubic metals, they gave up to 7% more in NiAl, and about twice as much in ReO₃.", "The mean free path isn't scaled to the converged plasma energy, and its convergence with the mesh for the Fermi surface wasn't checked. With an eighth of the points on the mesh for the Fermi surface, the resistivity comes out within 1%, and the wire's differs by 2%. The full mesh's density of states is within 3% of the converged one. The phonons' own mesh wasn't refined. The phonons were calculated directly at none of the wavevectors that would double the primitive cell, so an instability there could be missed."]}, "run_times": {"this_property": ["r²SCAN single point, 2 runs (16 atoms): 9 s (50 k-points) and 41 s (392 k-points) on 4 vCPUs.", "r²SCAN relaxation (16 atoms, 243 k-points, 3 steps): 17 s on 4 vCPUs (Intel Xeon 6975P-C).", "r²SCAN DFPT electron–phonon coupling with its ground state, Boltzmann resistivity and Eliashberg equations (16 atoms, 243 k-points, 9-point q-mesh, 4,608-point fine k- and q-mesh): 2.7 h on 60 vCPUs (Intel Xeon).", "Together these used 160 vCPU-hours."]}}